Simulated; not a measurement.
{"formula": "CuAuSn", "space_group": "I4/mmm", "property": "surface energy and work function", "of": {"face": "(1 0 1)", "terminations": ["Cu, with Sn at 0.61 Å beneath it as cut", "Sn, with Au at 0.84 Å beneath it as cut"]}, "method": {"name": "r²SCAN on a slab", "program": "dft", "known_error": "In our r²SCAN tests, work functions were 0.2 eV too low on average and up to 0.7 (37 faces of 16 crystals), and five elements' mean surface energies within 21% of measurement; compounds' are untested."}, "notes": ["The surface stress is rough: in our test on one face of a metal, it went from 0.8 to 1.9 N/m with the mesh and the thickness.", "The cut breaks 14.4 Au–Sn (2.92 Å), 14.4 Cu–Sn (2.86 Å), 7.2 Cu–Au (2.66 Å) and 7.2 Cu–Cu (2.91 Å) bonds per nm², for the two new faces together.", "The slab's two sides differ, so its energy and stress are their means, and any pair of numbers is in the order of the terminations.", "The slab is bare and stoichiometric. A learned potential (PET-OMat) chose its cut and starting positions, from which r²SCAN relaxed it, with its middle held. A reconstruction may have been missed, and no other thickness was tried.", "The values leave out spin–orbit coupling."], "structure": {"cell": {"a": 4.109, "c": 12.839}, "sites": [["Cu", "4c", 0, 0.5, 0], ["Au", "4e", 0, 0, 0.1312], ["Sn", "4e", 0, 0, 0.3451]], "relaxed_in": "r²SCAN", "starting_structure": "a calculated one from the Materials Project", "slab": {"atoms": 24, "thickness_A": 15.7, "surface_cell": {"a": 4.11, "b": 7.05, "gamma": 107.0}}}, "values": {"mean_surface_energy_J_per_m2": 0.99, "work_function_eV": [4.38, 4.38], "mean_tensile_surface_stress_averaged_over_directions_N_per_m": 0.6, "outer_atoms_move_out_from_slab_middle_A": [{"Cu": -0.37}, {"Sn": -0.17}]}, "ground_state": {"method": "r²SCAN", "program": "dft", "energy_above_hull_meV_per_atom": 24, "magnetic_order": "none"}, "notes_on_the_results": {"notes": ["Another cut of this face gives 0.92 J/m².", "Another cut of this face gives 0.96 J/m²."]}, "run_times": {"this_property": ["The learned potential PET-OMat, first guess at the structure, which DFT may not use (6 atoms): 13 s on 4 vCPUs (AMD EPYC).", "The learned potential PET-OMat, screening and relaxations of candidate slabs, 3 runs (at most 112 atoms): from 43 s (1 face) to 3.1 min (12 faces) on 16 vCPUs, summing to 4.8 min.", "r²SCAN relaxation in a fixed cell (12 atoms, 81 k-points, cell with vacuum, 4 steps): 13 s on 4 vCPUs (AMD EPYC 9R45).", "r²SCAN relaxation in a fixed cell, 4 runs (cell with vacuum, 5 steps): from 48 s (30 atoms, 49 k-points) to 2.1 min (48 atoms, 30 k-points) on 16 vCPUs (AMD EPYC), summing to 6.7 min.", "r²SCAN relaxation in a fixed cell (60 atoms, 21 k-points, cell with vacuum, 5 steps): 6 s on one H100 GPU.", "r²SCAN single point, 4 runs: from 39 s (12 atoms, 196 k-points, cell with vacuum) to 82 s (6 atoms, 1,904 k-points) on 4 vCPUs, summing to 4.0 min.", "r²SCAN single point, 7 runs: from 59 s (12 atoms, 952 k-points) to 3.7 min (60 atoms, 50 k-points, cell with vacuum) on 16 vCPUs, summing to 14 min.", "Together these used 7.2 vCPU-hours and 6 s of an H100.", "These runs were for 6 cuts of its faces together."]}}